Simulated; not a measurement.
{"formula": "MgVF5", "space_group": "P2_1/c", "property": "magnetic ground state among collinear orders", "method": {"name": "r²SCAN+U (U = 1 eV on V)", "program": "dft", "known_error": "On oxides and halides with a U in our tests, it told rightly whether a magnet has a net moment or is an antiferromagnet in 158 of 184, missed measured ordered moments by 0.3 μB on average, and gave an order to 10 of 11 that really have none. Its competing phases and elements may have used any of our builds. Put on one zero, their energies agreed within 0.13 meV per atom in nine of ten, but about one magnetic run in fifty ended in another state."}, "notes": ["The moments are spins alone, and a site's is that within a sphere whose radius is about 0.4 of its atom's shortest bond.", "In our tests on five chlorides and bromides, the gap in r²SCAN with a U was up to 1.5 eV too narrow. We have tested no fluoride, whose gap may be several eV too narrow."], "caution": "Some of these results are doubtful; see the notes after them.", "values": {"magnetic_order": "ferromagnetic", "kind_of_order_is_decided_in_this_method": false, "net_moment_μB_per_formula_unit": 2.0, "magnetisation_T": 0.28, "site_moments_μB": {"V": 1.5}, "list_of_orders": [{"order": "parallel spins", "energy_meV_per_magnetic_atom": 0}, {"order": "spins opposed in none of the V–V pairs at 3.73 Å, none at 5.02 Å and 1/4 at 5.14 Å", "energy_meV_per_magnetic_atom": 0.1}, {"order": "spins opposed in half of the V–V pairs at 3.73 Å, none at 5.02 Å and 1/4 at 5.14 Å", "energy_meV_per_magnetic_atom": 0.1}, {"order": "spins opposed in none of the V–V pairs at 3.73 Å, none at 5.02 Å and half at 5.14 Å", "energy_meV_per_magnetic_atom": 0.2}, {"order": "spins opposed in all of the V–V pairs at 3.73 Å, all at 5.02 Å and none at 5.14 Å", "energy_meV_per_magnetic_atom": 0.2}]}, "structure": {"cell": {"a": 5.018, "b": 9.615, "c": 7.443, "beta": 109.61}, "sites": [["Mg", "4e", 0.0297, 0.0137, 0.2267], ["V", "4e", 0.3907, 0.2419, 0.6253], ["F", "4e", 0.0855, 0.1165, 0.609], ["F", "4e", 0.1425, 0.107, 1.0076], ["F", "4e", 0.2885, 0.6405, 0.3385], ["F", "4e", 0.3369, 0.171, 0.36], ["F", "4e", 0.3659, 0.5961, 0.7602]], "relaxed_in": "r²SCAN+U (U = 1 eV on V)", "starting_structure": "a calculated one from the Materials Project"}, "ground_state": {"method": "r²SCAN+U", "program": "dft", "energy_above_hull_meV_per_atom": 44}, "notes_on_the_results": {"notes": ["By their coarse meshes of k-points, the list's energies can be several meV off.", "The lowest orders that were compared lie within 1 meV per magnetic atom of each other, so in this method the crystal would order only below about 10 K, if at all, unless other pairs of spins couple more strongly.", "Another structure of this formula, one from the Materials Project in space group C2/c, lies 8 meV per atom below the crystal.", "The magnetic order is undecided, since the lowest states are too close to rank with confidence. One of them has opposed spins and no net moment, and the values are for another.", "This is the lowest state found from 16 collinear starts. The list's distances and energies, per V, are from rougher runs with fewer k-points, on the structure relaxed from parallel spins. In the rougher runs, an opposed order at +0.3 meV per V has a gap in r²SCAN+U that is 0.13 eV wider than parallel spins'. The list leaves out further states, from +0.2 up.", "The electrons with a U may settle in several states, and this is the lowest that a search found in this cell."]}}